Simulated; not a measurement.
{"film": "amorphous Ga–Zn oxide (Ga:Zn = 1:1)", "defect": "none", "method": "Plane-wave PAW DFT in VASP 6.6.1, with the potentials In_d, Ga_d_GW, Zn, O and H, at 450 eV, in a periodic amorphous cell of about 72 metal atoms, made self-consistent at the one k-point (¼, ¼, ¼). Each run begins with a rough one in PBEsol, which in a charged cell gives a BRMIX warning, as it starts from neutral atoms. Every run is a single point at a structure that r²SCAN relaxed in our DFT code, in a cell that a learned potential had quenched. r²SCAN and LAK are meta-GGAs, and HSE06 is a screened hybrid. A shift is a core electron's binding energy, as XPS sees it, less its element's mean in the perfect cell. An initial-state shift has no hole, and is that of the depth of r²SCAN's 1s level, for the metals too. A shift with the hole comes from the cost in total energy of taking an electron from one atom's O 1s, In 3d, Ga 2p or Zn 2p shell and out of the cell, while the valence electrons relax, without spin, and the atoms and the other core electrons are held. That cost less the 1s level's depth is set against its mean over eight O, or two atoms of that metal, drawn at random from the perfect cell, and the difference is added to the initial-state shift. So a cell's drawn atoms of one element have the same mean shift in every method, and the methods' agreement on the metals is partly by construction. The crystals were relaxed in r²SCAN in VASP, and then run likewise. In, Ga and Zn count as bonded to O within 2.65, 2.35 and 2.5 Å, and to H within 2.45, 2.2 and 2.25, and H to O within 1.3.", "film's_making": "The film is modelled by 8 cubic, periodic and stoichiometric cells of 162 atoms, with no surface and no hydrogen of their own. A learned potential cooled each from a melt, at 10 K/ps from 1,900 to 700 K, at no pressure. r²SCAN relaxed the cells to zero pressure, though a cube keeps a shear stress of about 1 GPa, and aged them: it put a vacancy (neutral, and +2) or a proton at each O, or a hydride beside each metal atom, relaxed, undid that and relaxed again, and kept any form that was over 0.04 eV lower with no O–O or metal–metal bond. A wider search can still find lower ones. A sputtered or ALD film isn't made so, and its structure may differ.", "known_errors": "An initial-state shift can have the wrong sign beside a defect: in our first 450 or so defects, r²SCAN's hole added 0.4 to 1.0 eV at a hydroxyl, and took 0.3 to 1.0 eV from a metal with trapped electrons, 0.2 ± 0.1 from a hydride's metal and 0.1 ± 0.2 from an O beside a vacancy. Beside a charged defect that was alone, with no free carriers, the shifts would be roughly 0.2 eV higher for each positive charge and lower for each negative one, which can be 100% of them, and that isn't added. The few drawn atoms leave the zero of the shifts with a hole unsure by about 0.04 eV, or 8% of a shift of 0.5 eV. In five defects' cells, a cutoff of 600 eV or four k-points moved r²SCAN's shifts by at most 0.01 eV, or 2% of their mean size. Between gases, such shifts were within about 5% of those of PySCF with all electrons, though each metal had only two or three gases. No larger cell was tried, and no second code has repeated a film.", "lab_check": "Against hydroxyls' measured O 1s shifts in eight crystalline hydroxides and oxyhydroxides, r²SCAN's were 14% (0.16 eV) off on average, mostly too small, which passes our bar of 25%. LAK's and HSE06's were 12% off. In amorphous InGaZnO₄, ZnGa₂O₄ and ZnAl₂O₄, seven separations of O 1s from a metal's line, less the same in that metal's own oxide, were 92% (0.23 eV) off in r²SCAN, which misses that bar, though the sources themselves scatter by 0.1 to 0.3 eV. The shifts of metal–metal bonds in GaSe and InSe had the right sign and were 33% too small, but are too few for a test. No shift at a vacancy or a hydride was checked.", "summary_of": "XPS shifts", "density_g/cm³": 5.17, "cells": 8, "the Ga 2p shift of an atom drawn at random, with the hole, in eV": {"values": 16, "mean": {"r²SCAN": -0.02, "LAK": -0.02, "HSE06": -0.02}, "standard_deviation": {"r²SCAN": 0.21, "LAK": 0.22, "HSE06": 0.22}, "least": {"r²SCAN": -0.38, "LAK": -0.4, "HSE06": -0.4}, "most": {"r²SCAN": 0.37, "LAK": 0.39, "HSE06": 0.39}, "mean_by_the_atom's_neighbours,_or_for_a_hydroxyl's_H_by_its_O's": {"4 O (13 values)": {"r²SCAN": 0.0, "LAK": 0.0, "HSE06": 0.0}, "5 O (3 values)": {"r²SCAN": -0.12, "LAK": -0.12, "HSE06": -0.12}}}, "the O 1s shift of an atom drawn at random, with the hole, in eV": {"values": 64, "mean": {"r²SCAN": -0.07, "LAK": -0.07, "HSE06": -0.07}, "standard_deviation": {"r²SCAN": 0.35, "LAK": 0.35, "HSE06": 0.36}, "least": {"r²SCAN": -1.04, "LAK": -1.07, "HSE06": -1.07}, "most": {"r²SCAN": 0.48, "LAK": 0.51, "HSE06": 0.51}, "mean_by_the_atom's_neighbours,_or_for_a_hydroxyl's_H_by_its_O's": {"Ga2Zn (27 values)": {"r²SCAN": -0.04, "LAK": -0.03, "HSE06": -0.03}, "Ga2Zn2 (5 values)": {"r²SCAN": -0.1, "LAK": -0.11, "HSE06": -0.09}, "Ga3 (5 values)": {"r²SCAN": 0.21, "LAK": 0.24, "HSE06": 0.24}, "GaZn2 (12 values)": {"r²SCAN": -0.29, "LAK": -0.29, "HSE06": -0.31}, "GaZn3 (12 values)": {"r²SCAN": 0.03, "LAK": 0.01, "HSE06": 0.03}}}, "the Zn 2p shift of an atom drawn at random, with the hole, in eV": {"values": 16, "mean": {"r²SCAN": 0.13, "LAK": 0.13, "HSE06": 0.13}, "standard_deviation": {"r²SCAN": 0.41, "LAK": 0.42, "HSE06": 0.43}, "least": {"r²SCAN": -0.53, "LAK": -0.54, "HSE06": -0.53}, "most": {"r²SCAN": 1.06, "LAK": 1.05, "HSE06": 1.11}, "mean_by_the_atom's_neighbours,_or_for_a_hydroxyl's_H_by_its_O's": {"4 O (11 values)": {"r²SCAN": 0.11, "LAK": 0.11, "HSE06": 0.12}, "5 O (3 values)": {"r²SCAN": -0.16, "LAK": -0.15, "HSE06": -0.18}}}, "the binding energy of O 1s less Ga 2p's, less the same in crystalline β-Ga₂O₃, in eV": {"values": 8, "mean": {"r²SCAN": -0.11, "LAK": -0.09, "HSE06": -0.13}, "standard_deviation": {"r²SCAN": 0.06, "LAK": 0.06, "HSE06": 0.07}, "least": {"r²SCAN": -0.22, "LAK": -0.17, "HSE06": -0.24}, "most": {"r²SCAN": 0.0, "LAK": -0.01, "HSE06": -0.01}}, "the binding energy of O 1s less Zn 2p's, less the same in crystalline ZnO, in eV": {"values": 8, "mean": {"r²SCAN": -0.17, "LAK": -0.15, "HSE06": -0.15}, "standard_deviation": {"r²SCAN": 0.1, "LAK": 0.1, "HSE06": 0.09}, "least": {"r²SCAN": -0.28, "LAK": -0.28, "HSE06": -0.27}, "most": {"r²SCAN": 0.03, "LAK": 0.06, "HSE06": 0.03}}}